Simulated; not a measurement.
{"formula": "Ti2Cu3", "space_group": "P4/nmm", "property": "a calculation that gave no result", "of": {"calculation": "magnetocrystalline anisotropy", "settings": {"functional": "r2SCAN", "self-consistent": false}}, "method": {"name": "magnetocrystalline anisotropy, for the crystal as relaxed in r²SCAN", "program": "dft"}, "notes": ["The remaining notes are on the crystal's structure and ground state.", "r²SCAN can give a metal moments that are too large, or that the real one lacks, and can choose the wrong order."], "caution": "The crystal's structure or ground state is in some doubt; see the notes after the results.", "structure": {"origin_choice": 2, "cell": {"a": 3.119, "c": 13.92}, "sites": [["Ti", "2c", 0.25, 0.25, 0.0609], ["Ti", "2c", 0.25, 0.25, 0.6459], ["Cu", "2c", 0.25, 0.25, 0.2549], ["Cu", "2c", 0.25, 0.25, 0.4556], ["Cu", "2c", 0.25, 0.25, 0.8357]], "relaxed_in": "r²SCAN", "starting_structure": "a measured one from the Crystallography Open Database"}, "ground_state": {"method": "r²SCAN", "program": "dft", "energy_above_hull_meV_per_atom": 2, "magnetic_order": "antiferromagnetic"}, "notes_on_the_results": {"notes": ["The anisotropy is not settled, since the spins' response to spin–orbit coupling could not be solved.", "The remaining notes are on the crystal's structure and ground state.", "Learned potentials relaxed some other structures of this formula and put them higher, and DFT didn't calculate them, so one may still be lower."]}, "run_times": {"this_calculation": ["r²SCAN single point with force-theorem magnetic anisotropy, stopped by an error (20 atoms, 162 k-points, spin-polarised): 38 s on 16 vCPUs (AMD EPYC)."]}}